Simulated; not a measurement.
{"formula": "CdInPSe", "space_group": "R3m", "property": "barrier to an ion's migration", "of": {"ion": "Cd", "charge": 2, "mechanism": "vacancy", "path": "the easiest"}, "method": {"name": "r²SCAN+rVV10 in a supercell, on paths from nudged elastic bands in the learned potential PET-MAD", "program": "The DFT code, with UPET 0.3.1 and ASE 3.30 for the paths", "known_error": "For doubly charged ions in crystals without moments we have compared only four barriers with measurements, which plain r²SCAN missed by 0.1 to 0.3 eV, three of them too low."}, "notes": ["The barrier is the least energy, above the lowest form of one isolated vacancy, at which the hops that were found join into an endless path. The energy to make the vacancy, its binding to other defects, and zero-point motion are left out.", "The supercell has 64 atoms and repeats every 12.0 Å, with the crystal's lattice held. The vacancy is made by removing Cd²⁺, against a uniform background charge, so no polaron goes with it.", "The potential's own figures, the neighbours at the saddle and the size corrections come from structures that the learned potential PET-MAD relaxed and DFT didn't. The potential was trained on r²SCAN, and has no notion of charge.", "Each energy has its own size correction, for the strain between the defect and its periodic copies, which the potential finds in a cell of 256 atoms. By a sum over point charges, the charge's interaction with its copies makes the barrier too high by about 0.5 eV divided by the static permittivity, which wasn't calculated.", "The search follows a limited number of forms and hops, and can miss a lower path.", "Fixed settings of the search for hops, unless a run says otherwise: BFGS relaxes the defect's forms to 0.015 eV/Å or for 150 steps, whichever comes first. Each hop is first relaxed halfway along, in up to 5 of the roomiest ways past the atoms in between. Only hops that may bear on a barrier, and a few more, get a band, by one of those ways. Another way gets one only if its middle lies below that band's top, so a lower way can be missed. A band starts with 5 to 9 images between its ends, and has springs of 1 eV/Å² and the improved tangent. FIRE moves it to 0.3 eV/Å or for 25 steps, and then, with its top image climbing and looser limits for the others, to 0.04 eV/Å or for 80 steps. A band that passes a resting place is split there. A top image that hasn't settled is then moved on its own, by BFGS. A hop is given up if its ends relax to other places, if over 0.12 eV/Å is left on its top image, or if an atom jumps over 2.2 Å between images. In a larger cell BFGS relaxes each form and saddle to 0.01 eV/Å or for 110 steps, with a saddle kept from moving along its unstable mode, or along its band if none is found. It counts as lost there if its fastest atom's distance to one of its 4 nearest neighbours changes by over 0.3 Å. Any band still running 120 minutes into the search is stopped, and so is any relaxation at 180 minutes.", "Fixed settings of the denser bands in PET-MAD: up to 12 hops that still have no saddle, and may decide the easiest path or the barrier that was asked for, get such bands from two starts, and keep the lower. Those have 7 to 35 images between their ends, whatever number the run has set, and springs of 5 eV/Å². FIRE moves them whole for up to 250 steps, and only then do their top images climb, by BFGS. They are given up 220 minutes into the search, and in this potential the search's other two limits on time are 180 minutes longer than usual.", "Fixed settings of DFT's correction of a hop: it takes up to 10 quasi-Newton steps, which start from the potential's force constants and move no atom over 0.2 Å. They end once the next is predicted to change the energy by under 0.02 eV, or 0.06 after the last that is allowed, and that change is added. A saddle whose first forces reach 0.15 eV/Å (rms) is also tested by a step off it, if any step is left."], "caution": "Some of these results are doubtful; see the notes after them.", "values": {"barrier_eV": 0.99, "path_crosses_the_crystal": "in the ab plane", "hops_calculated_in_DFT": [{"between": "two Cd sites", "length_Å": 4.21, "direction": "along a", "saddle_above_the_lowest_form_eV": 0.99}], "neighbours_of_the_moving_ion": {"at_the_limiting_saddle": "1 Se at 2.52 Å and 2 P at 2.80 Å", "nearest_other_atom_there": "Se at 3.00 Å", "nearest_Se_there_had_they_not_moved": "2.18 Å", "nearest_Se_when_it_is_on_its_lattice_site": "3 at 2.65 Å"}, "size_correction_in_the_barrier_eV": -0.04, "by_the_learned_potential_alone": {"barrier_eV": 1.07, "energies_along_the_limiting_hop_without_size_correction_eV": [0.02, 0.17, 0.53, 0.94, 1.1, 0.91, 0.5, 0.16, 0.0], "limiting_hop_bows_by_Å": 0.6}}, "structure": {"cell": {"a": 4.211, "c": 20.953}, "sites": [["Cd", "3a", 0, 0, 0], ["In", "3a", 0, 0, 0.4903], ["P", "3a", 0, 0, 0.1207], ["Se", "3a", 0, 0, 0.6165]], "relaxed_in": "r²SCAN+rVV10", "starting_structure": "a calculated one, made by putting other elements into a structure from the Materials Project or the Crystallography Open Database and relaxing it with the learned potential PET-OMat"}, "ground_state": {"method": "r²SCAN+rVV10", "program": "dft", "energy_above_hull_meV_per_atom": 18, "magnetic_order": "none"}, "notes_on_the_results": {"notes": ["For the vacancy and the saddle, DFT's energy is that of a structure which the potential relaxed and DFT didn't, since DFT's forces on it were already small.", "On the potential's vacancy and saddle, r²SCAN+rVV10 found forces of 0.05 eV/Å (rms), for which the change from relaxing, under 0.02 eV, was only estimated.", "No barrier is given for all three directions, since Cd's sites don't join up in all three directions by hops of up to 6.3 Å, the longest that the search follows.", "In the supercell the potential has 1.10 eV for the saddle that limits its own easiest path, and on the same structures, with no atom moved, a second potential, PET-OMat, has 1.03 eV.", "The remaining notes are on the crystal's structure and ground state.", "At its size, the gap in r²SCAN+rVV10 is typically 20 to 40% too narrow, by our tests, and can be under half the real one."]}, "run_times": {"this_property": ["The learned potential PET-MAD, relaxations and nudged elastic bands for a vacancy's hops, then single points of the smaller cell in PET-OMat (63 atoms, at least 1 path, minima and saddles relaxed again with 255 atoms): 86 s on 16 vCPUs (AMD EPYC).", "The learned potential PET-MAD, finite-difference Hessian to precondition DFT's steps, 2 runs (63 atoms): 58 to 59 s each on 4 vCPUs (AMD EPYC).", "r²SCAN+rVV10 single point, 2 runs (63 atoms, 4 k-points, charged cell): 17 to 21 s each on 16 vCPUs (AMD EPYC).", "Together these used 41 vCPU-minutes."]}}